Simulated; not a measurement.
{"formula": "BiSBr", "space_group": "Pnma", "property": "relaxed structure and ground state", "method": {"name": "BEEF-vdW", "program": "VASP 6.6.1", "in_general": "The crystal is relaxed with density functional theory in VASP, a plane-wave PAW code, using BEEF-vdW, a nonlocal van der Waals functional that was trained on molecules, solids and surfaces, with spin. DFT starts from a learned potential's guess (PET-MAD or PET-OMat) where that lies near the starting structure, and from the starting structure too where the guess goes far. A few collinear magnetic orders are tried wherever a moment survives, and the relaxation keeps the starting symmetry unless such an order lowers it. All this is at 0 K, for perfectly ordered crystals, without zero-point energy, spin–orbit coupling or a Hubbard U. VASP gives the energies, forces and stresses, and our own optimiser moves the atoms and the cell, with the stress corrected for the finite cutoff.", "caveats": ["Spin–orbit coupling, which is left out, may narrow this gap. In our tests on 266 insulators with bismuth, pooled over methods from PBE and r²SCAN to hybrids and G₀W₀, it took 0.45 eV off the gap in the median, and up to 1.7."]}, "structure": {"cell": {"a": 8.604, "b": 4.136, "c": 10.527}, "sites": [["Bi", "4c", 0.1168, 0.25, 0.1309], ["S", "4c", 0.3335, 0.25, 0.4597], ["Br", "4c", 0.0213, 0.25, 0.6865]], "relaxed_in": "BEEF-vdW", "starting_structure": "a calculated one from the Materials Project", "before_relaxation": {"space_group": "Pnma", "cell": {"a": 8.39, "b": 4.085, "c": 10.011}, "sites": [["Bi", "4c", 0.128, 0.25, 0.1326], ["S", "4c", 0.3347, 0.25, 0.4524], ["Br", "4c", 0.0126, 0.25, 0.6789]]}}, "values": {"volume_Å3_per_atom": 31.22, "density_g_per_cm3": 5.69, "formation_energy_eV_per_atom": -0.578, "band_gap_eV": 2.07, "least_direct_gap_eV": 2.07, "magnetic_order": "none"}, "notes_on_the_results": {"notes": ["Relaxed BiSBr: space group Pnma, 12 atoms in the primitive cell, 31.22 Å³ per atom, 5.69 g/cm³", "Neighbours: Bi has 3 S (1 at 2.62 and 2 at 2.78 Å) and 2 Br at 3.06 Å. S has 3 Bi (1 at 2.62 and 2 at 2.78 Å). Br has 2 Bi at 3.06 Å (85° apart). The shortest Bi–Bi distance is 3.99 Å.", "The strongest bonds, judged by their lengths, form chains, and the shortest contact between those is S–Br at 3.59 Å.", "Formation energy: −0.578 eV per atom, from rhombohedral Bi (space group R-3m), orthorhombic S₈ (space group Fddd) and solid Br₂ (space group Cmce).", "Magnetism: no moments survive from a start with parallel spins.", "Band gap (BEEF-vdW): 2.07 eV, direct, at a point near k = (0.25, 0, 0.3). The valence bands are as high at a point near k = (0.38, 0, 0.12), to within 0.01 eV. Spin–orbit coupling, which is left out, may narrow this gap. In our tests on 266 insulators with bismuth, pooled over methods from PBE and r²SCAN to hybrids and G₀W₀, it took 0.45 eV off the gap in the median, and up to 1.7. Here k is in the reciprocal axes of the conventional cell."]}, "run_times": {"this_calculation": ["VASP, BEEF-vdW single point (12 atoms, 16 k-points, spin-polarised, light settings): 68 s on 16 vCPUs (AMD EPYC).", "The learned potential PET-OMat, finite-difference Hessian to precondition DFT's relaxation, 2 runs (12 atoms): 12 to 15 s each on 4 vCPUs (AMD EPYC).", "VASP, BEEF-vdW relaxation, 2 runs (12 atoms): 2.8 min (16 k-points, 4 steps) and 6.0 min (60 k-points, 3 steps) on 16 vCPUs.", "VASP, BEEF-vdW single point with band energies (12 atoms, 36 k-points, bands at 147 k-points): 8.4 min on 16 vCPUs (AMD EPYC).", "Together these used 4.9 vCPU-hours."]}}